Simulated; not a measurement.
{"formula": "ZnInGaO4", "crystal": "ordered InGaZnO4", "space_group": "R3m", "property": "how much a point defect lowers the lattice thermal conductivity", "of": {"defect": "K on In's site", "site": "3a (0, 0, 0.2153)", "charge": -2, "unpaired_electrons": 0, "guest's_distance_from_that_site_in_r²SCAN_Å": 0.11, "masses_amu": {"K": 39.1, "In": 114.8}, "1e20_per_cm3_as_percent_of_the_atoms": 0.12}, "series": ["Defects on In's site in ordered InGaZnO4, at a charge of −2, as scatterers of heat", "K on In's site in ordered InGaZnO4, at each charge, as a scatterer of heat", "K on In's site in different crystals, at a charge of −2, as a scatterer of heat"], "method": {"programs": "VASP 6.6.1 for the forces, phono3py 4.13 for three-phonon scattering and the Boltzmann equation, FourPhonon 1.3 for four-phonon scattering, and our own scripts for the sum over the three lowest branches, isotope scattering (by Tamura's formula), relaxations, force constants and T-matrix", "steps": ["The defect's spin and starting structure were taken from a separate search of ours in VASP, among several structures. By that search's energies in r²SCAN, set against HSE06's band edges, this is its stable charge for Fermi levels from 1.2 to 3.03 eV above the valence-band top, in a gap of 3.03 eV.", "It was relaxed in r²SCAN in supercells of 63 and 175 sites, and from r²SCAN's structure in HSE06 and in PBEsol in 63, each at that method's own lattice constants, in a uniform background charge. Its distances and stretching constants are given for the large supercell in r²SCAN, and for the small one in the other two.", "In each of those, force constants were calculated for the guest and its first neighbours, and for any far-moved or spin-bearing atoms and their neighbours, by moves of ±0.02 Å, with symmetry used for equivalent atoms. HSE06 and PBEsol take the change from the small supercell to the large one from r²SCAN. Further out, to about 9 Å, the change in the force constants comes from the defect's strain and the pure crystal's third-order constants.", "Each phonon's rate of scattering is the T-matrix's, which holds to all orders for one defect in an endless crystal (after Mingo and others, 2010). It's averaged over the defect's orientations, multiplied by the concentration, and added to the phonon's other rates. A rate that is given for a frequency is a weighted mean over the phonons within about 12% of it, each scaled to it as the fourth power (or within about 20% and as the square, for the pure crystal's). So near a sharp resonance it can be far from the rate at that very frequency. Mass and bonds interfere, so their separate parts don't add up to the whole. A resonance here is a frequency at which one scattering channel's phase shift rises through an odd multiple of π/2, where that channel scatters as strongly as it can. It may be sharp or very broad, and is counted only if the shift goes on by at least 0.1π before it falls back. The shifts are found with the crystal's spectrum smoothed over about 0.2% of its highest frequency, so a resonance that needs a sharper feature of that spectrum, such as a flat band's edge, isn't counted. In 200 tests on coarser grids of frequencies and wavevectors, 96% gave the same result within 3%. In the others the lowest resonance moved by up to 60%, or was found on only one grid.", "The pure crystal was relaxed in each method, at 0 K and with no thermal expansion. HSE06's was relaxed in r²SCAN with the hybrid's change in the forces and stress added, as found in a supercell of 63 atoms.", "Its harmonic force constants come from moving each atom by ±0.02 Å, in r²SCAN in a supercell of 224 atoms. HSE06's and PBEsol's are those, plus the method's own difference from r²SCAN in 63 atoms. Each supercell has one k-point, away from Γ, and a cutoff of 420 eV. The dipoles' long-range part has VASP's Born charges in PBEsol, and the electronic permittivity in r²SCAN from our DFT code. It's multiplied by 1.07 in HSE06 and 0.89 in PBEsol, as fitted to their distant force constants.", "Its third- and fourth-order constants were fitted to the forces in small, randomly shaken supercells, in r²SCAN and in PBEsol. HSE06 has no fit of its own. It takes r²SCAN's, with the third order multiplied by 0.97, the ratio of the two methods' cubic forces in one shaken supercell.", "The conductivity is the lattice's alone, with three-phonon, four-phonon and natural isotope scattering, and is a mean over directions unless one is named. Relaxation times were summed over a mesh of 4,761 wavevectors, except in the three lowest branches, which our own script summed over 6,000 distinct ones that crowd towards Γ. There the three- and four-phonon rates are interpolated, with the three-phonon ones near Γ calculated on meshes two and four times as fine. For longer waves than were calculated, both are taken to fall as the square of the frequency. What the full solution of the Boltzmann equation adds to the relaxation times' result was taken from a mesh of 729 wavevectors, and the tunnelling between branches was added."], "known_error": "This method missed our pass mark against measurements at 300 K. For 11 impurities that give few free carriers, r²SCAN's added thermal resistivity is typically off by a factor of 1.6, either way, where the mark was 1.5. The worst three are off by 2.5 to 3, and the conductivity itself typically by 22%. Of 21 pairs of their samples that differ clearly, 15 are in the right order. A twelfth impurity gave no result. No oxide is in that check. It's much worse for dopants that give free carriers. For five in Si, 3C-SiC and GaN, the measured added resistivity is typically four times r²SCAN's, and can be far more, probably because the carriers' own scattering is left out. So these values aren't those of a crystal with that many free carriers. The change in the force constants is cut off beyond the nearest atoms, in every method alike. Against r²SCAN's own forces for a frozen sound wave, on ten dopants, that put the bonds' part of the scattering off by about 10% in the middle of the acoustic band, and by a typical factor of 1.5 (2.7 at worst) at the lowest frequencies tested, either way. Against published calculations of 12 defects, r²SCAN's added resistivity is within 40% for nine. For three shallow dopants it's about two to four times smaller than theirs, which we haven't explained."}, "results": {"r²SCAN": {"mean_conductivity_at_300_K_without_free_carriers_W_per_m_K": {"pure": 24.6, "1e17 per cm³": 24.6, "1e18 per cm³": 24.6, "1e19 per cm³": 24.2, "1e20 per cm³": 21.5, "1e21 per cm³": 13.0}, "defects_per_cm3_that_lower_it_by": {"a tenth": 7.3e+19, "half": "over 1e21"}, "with_1e20_defects_per_cm3": {"fall_at_300_K_percent": 13, "added_thermal_resistivity_at_300_K_m_K_per_kW": 6.0, "conductivity_at_300_K_with_part_of_the_scattering_W_per_m_K": {"the change of mass alone": 23.3, "the change of the bonds alone": 20.1}, "other_conductivities_W_per_m_K": {"across c, at 300 K": {"pure": 27.8, "with_defects": 23.9}, "along c, at 300 K": {"pure": 18.2, "with_defects": 16.6}, "at 200 K": {"pure": 43.5, "with_defects": 35.0}, "at 400 K": {"pure": 17.2, "with_defects": 15.6}, "at 600 K": {"pure": 10.6, "with_defects": 9.98}, "with boundaries that limit free paths to 20 nm, at 300 K": {"pure": 5.76, "with_defects": 5.23}, "with boundaries that limit free paths to 100 nm, at 300 K": {"pure": 10.4, "with_defects": 9.01}, "with boundaries that limit free paths to 1000 nm, at 300 K": {"pure": 17.0, "with_defects": 14.4}}, "below_which_half_of_the_heat_is_carried_by_relaxation_times_at_300_K": {"frequency_THz": {"pure": 1.7}, "free_path_nm": {"pure": 180}}, "mean_scattering_rates_of_phonons_at_300_K_per_ns": {"0.5 THz": {"by_the_defects": 0.032, "by_their_mass_alone": 0.0068, "by_their_bonds_alone": 0.026, "in_the_pure_crystal": 1.8}, "1 THz": {"by_the_defects": 0.44, "by_their_mass_alone": 0.1, "by_their_bonds_alone": 0.44, "in_the_pure_crystal": 8.0}, "1.5 THz": {"by_the_defects": 2.0, "by_their_mass_alone": 0.51, "by_their_bonds_alone": 54, "in_the_pure_crystal": 21}, "2 THz": {"by_the_defects": 4.8, "by_their_mass_alone": 1.1, "by_their_bonds_alone": 9.1, "in_the_pure_crystal": 37}, "3 THz": {"by_the_defects": 51, "by_their_mass_alone": 12, "by_their_bonds_alone": 65, "in_the_pure_crystal": 130}, "4 THz": {"by_the_defects": 49, "by_their_mass_alone": 19, "by_their_bonds_alone": 81, "in_the_pure_crystal": 170}}}, "lowest_resonance": {"frequency_THz": 2.3}, "the_guest's_neighbours": [{"to": "3 O", "distance_Å": 2.51, "stretching_constant_eV_per_Å2": 2.7}, {"to": "3 O", "distance_Å": 2.53, "stretching_constant_eV_per_Å2": 2.4}], "In's_neighbours_in_the_pure_crystal": [{"to": "6 O", "distance_Å": 2.19, "stretching_constant_eV_per_Å2": 4.3}], "principal_stiffnesses_against_moving_that_atom_alone_eV_per_Å2": {"K": [3.7, 9.5, 9.5], "In in the pure crystal": [10.3, 19.5, 19.5]}}, "HSE06": {"mean_conductivity_at_300_K_without_free_carriers_W_per_m_K": {"pure": 25.5, "1e17 per cm³": 25.5, "1e18 per cm³": 25.4, "1e19 per cm³": 25.1, "1e20 per cm³": 22.3, "1e21 per cm³": 13.8}, "defects_per_cm3_that_lower_it_by": {"a tenth": 7.6e+19, "half": "over 1e21"}, "with_1e20_defects_per_cm3": {"fall_at_300_K_percent": 12, "added_thermal_resistivity_at_300_K_m_K_per_kW": 5.6, "conductivity_at_300_K_with_part_of_the_scattering_W_per_m_K": {"the change of mass alone": 24.1, "the change of the bonds alone": 20.8}, "other_conductivities_W_per_m_K": {"across c, at 300 K": {"pure": 28.7, "with_defects": 24.7}, "along c, at 300 K": {"pure": 19.1, "with_defects": 17.5}, "at 200 K": {"pure": 44.8, "with_defects": 36.3}, "at 400 K": {"pure": 17.8, "with_defects": 16.1}, "at 600 K": {"pure": 11.0, "with_defects": 10.4}, "with boundaries that limit free paths to 20 nm, at 300 K": {"pure": 5.88, "with_defects": 5.34}, "with boundaries that limit free paths to 100 nm, at 300 K": {"pure": 10.7, "with_defects": 9.27}, "with boundaries that limit free paths to 1000 nm, at 300 K": {"pure": 17.4, "with_defects": 14.8}}, "below_which_half_of_the_heat_is_carried_by_relaxation_times_at_300_K": {"frequency_THz": {"pure": 1.7}, "free_path_nm": {"pure": 180}}, "mean_scattering_rates_of_phonons_at_300_K_per_ns": {"0.5 THz": {"by_the_defects": 0.027, "by_their_mass_alone": 0.0064, "by_their_bonds_alone": 0.022, "in_the_pure_crystal": 1.7}, "1 THz": {"by_the_defects": 0.38, "by_their_mass_alone": 0.097, "by_their_bonds_alone": 0.36, "in_the_pure_crystal": 8.2}, "1.5 THz": {"by_the_defects": 1.7, "by_their_mass_alone": 0.5, "by_their_bonds_alone": 20, "in_the_pure_crystal": 20}, "2 THz": {"by_the_defects": 4.2, "by_their_mass_alone": 1.1, "by_their_bonds_alone": 11, "in_the_pure_crystal": 35}, "3 THz": {"by_the_defects": 48, "by_their_mass_alone": 11, "by_their_bonds_alone": 56, "in_the_pure_crystal": 120}, "4 THz": {"by_the_defects": 46, "by_their_mass_alone": 20, "by_their_bonds_alone": 78, "in_the_pure_crystal": 170}}}, "lowest_resonance": {"frequency_THz": 2.5}, "the_guest's_neighbours": [{"to": "3 O", "distance_Å": 2.48, "stretching_constant_eV_per_Å2": 2.9}, {"to": "3 O", "distance_Å": 2.5, "stretching_constant_eV_per_Å2": 2.5}], "In's_neighbours_in_the_pure_crystal": [{"to": "6 O", "distance_Å": 2.19, "stretching_constant_eV_per_Å2": 4.1}], "principal_stiffnesses_against_moving_that_atom_alone_eV_per_Å2": {"K": [3.8, 9.5, 9.5], "In in the pure crystal": [10.3, 19.5, 19.5]}}, "PBEsol": {"mean_conductivity_at_300_K_without_free_carriers_W_per_m_K": {"pure": 23.3, "1e17 per cm³": 23.3, "1e18 per cm³": 23.3, "1e19 per cm³": 22.9, "1e20 per cm³": 20.3, "1e21 per cm³": 12.2}, "defects_per_cm3_that_lower_it_by": {"a tenth": 7e+19, "half": "over 1e21"}, "with_1e20_defects_per_cm3": {"fall_at_300_K_percent": 13, "added_thermal_resistivity_at_300_K_m_K_per_kW": 6.5, "conductivity_at_300_K_with_part_of_the_scattering_W_per_m_K": {"the change of mass alone": 22.0, "the change of the bonds alone": 18.9}, "other_conductivities_W_per_m_K": {"across c, at 300 K": {"pure": 26.2, "with_defects": 22.4}, "along c, at 300 K": {"pure": 17.5, "with_defects": 15.9}, "at 200 K": {"pure": 41.0, "with_defects": 32.8}, "at 400 K": {"pure": 16.3, "with_defects": 14.7}, "at 600 K": {"pure": 10.2, "with_defects": 9.54}, "with boundaries that limit free paths to 20 nm, at 300 K": {"pure": 5.48, "with_defects": 4.98}, "with boundaries that limit free paths to 100 nm, at 300 K": {"pure": 9.81, "with_defects": 8.52}, "with boundaries that limit free paths to 1000 nm, at 300 K": {"pure": 16.0, "with_defects": 13.6}}, "below_which_half_of_the_heat_is_carried_by_relaxation_times_at_300_K": {"frequency_THz": {"pure": 1.6}, "free_path_nm": {"pure": 190}}, "mean_scattering_rates_of_phonons_at_300_K_per_ns": {"0.5 THz": {"by_the_defects": 0.038, "by_their_mass_alone": 0.0074, "by_their_bonds_alone": 0.032, "in_the_pure_crystal": 1.9}, "1 THz": {"by_the_defects": 0.51, "by_their_mass_alone": 0.11, "by_their_bonds_alone": 0.57, "in_the_pure_crystal": 8.4}, "1.5 THz": {"by_the_defects": 2.3, "by_their_mass_alone": 0.55, "by_their_bonds_alone": 42, "in_the_pure_crystal": 22}, "2 THz": {"by_the_defects": 15, "by_their_mass_alone": 1.2, "by_their_bonds_alone": 8.5, "in_the_pure_crystal": 40}, "3 THz": {"by_the_defects": 44, "by_their_mass_alone": 10, "by_their_bonds_alone": 69, "in_the_pure_crystal": 120}, "4 THz": {"by_the_defects": 48, "by_their_mass_alone": 21, "by_their_bonds_alone": 69, "in_the_pure_crystal": 190}}}, "lowest_resonance": {"frequency_THz": 2.1}, "the_guest's_neighbours": [{"to": "3 O", "distance_Å": 2.48, "stretching_constant_eV_per_Å2": 2.7}, {"to": "3 O", "distance_Å": 2.5, "stretching_constant_eV_per_Å2": 2.4}], "In's_neighbours_in_the_pure_crystal": [{"to": "6 O", "distance_Å": 2.19, "stretching_constant_eV_per_Å2": 4.1}], "principal_stiffnesses_against_moving_that_atom_alone_eV_per_Å2": {"K": [3.5, 8.9, 8.9], "In in the pure crystal": [9.7, 18.4, 18.4]}}}, "agreement": "At 300 K, 1e20 of these defects per cm³ lower the mean conductivity by 13% in r²SCAN, 12% in HSE06 and 13% in PBEsol. So the methods agree closely on the added resistivity, whose largest value is 1.16 times the smallest. Beside that of the In that it replaces, the guest's mean stiffness is 54% lower in r²SCAN, 54% lower in HSE06 and 54% lower in PBEsol. In every method the change of the bonds alone scatters more than that of mass. The lowest resonance is at 2.3 THz in r²SCAN, 2.5 THz in HSE06 and 2.1 THz in PBEsol.", "structure": {"host": {"cell_in_Å": {"r²SCAN": {"a": 3.317, "c": 25.809}, "HSE06": {"a": 3.313, "c": 25.837}, "PBEsol": {"a": 3.317, "c": 25.791}}, "sites_in_r²SCAN": [["Zn", "3a", 0.0, 0.0, -0.0004], ["In", "3a", 0.0, 0.0, 0.2153], ["Ga", "3a", 0.0, 0.0, 0.4313], ["O", "3a", 0.0, 0.0, 0.0973], ["O", "3a", 0.0, 0.0, 0.3548], ["O", "3a", 0.0, 0.0, 0.507], ["O", "3a", 0.0, 0.0, 0.9232]], "starting_structure": "a calculated one from the Materials Project"}, "the_guest's_place_in_r²SCAN_as_fractions_of_the_cell": [0.0, 0.0, 0.22], "nearby_atoms_in_r²SCAN_in_Å_from_the_guest_with_x_along_a_and_y_in_the_plane_of_a_and_b": [["K", 0.0, 0.0, 0.0], ["O", -1.97, 1.14, 1.05], ["O", 0.0, -2.28, 1.05], ["O", 1.97, 1.14, 1.05], ["O", -1.9, -1.1, -1.25], ["O", 0.0, 2.2, -1.25], ["O", 1.9, -1.1, -1.25], ["O", 0.0, 0.0, -3.08], ["In", 1.66, -2.88, -0.11], ["In", 1.66, 2.87, -0.11], ["In", -1.66, 2.87, -0.11], ["In", 3.32, 0.01, -0.11], ["In", -3.32, 0.01, -0.11], ["In", -1.66, -2.88, -0.11], ["O", 0.0, 0.0, 3.46], ["Zn", -1.68, 0.97, 2.93], ["Zn", 0.0, -1.94, 2.93], ["Zn", 1.68, 0.97, 2.93]]}, "notes": {"on all the methods": ["These values are for this defect alone, spread at random, with no clusters or precipitates. The higher concentrations may be far more than the crystal can dissolve.", "A charged defect comes with free carriers or with other defects that balance its charge, and their own scattering is left out, as is any heat that carriers conduct. For a shallow dopant, the free carriers can scatter more than the dopant does.", "The charge's pull on the ions is included only within the supercell. In 16 tests in r²SCAN, carrying it on to 11 Å by Coulomb's law typically raised the added resistivity by about 10% (from −4 to +21%), so it's probably a little low here, unless other charges screen that pull. The rates at the lowest frequencies typically rose by half, and at most nearly threefold, while some others fell. In 56 more tests it moved the lowest resonance by over 10% in about a tenth, and at most by a factor of two.", "In r²SCAN the defect has less symmetry in the small supercell than in the large one. So where HSE06 and PBEsol split neighbours or stiffnesses that are alike in r²SCAN, that's probably their small supercell's doing.", "Spin–orbit coupling is left out.", "In r²SCAN, the added resistivity at 1e20 per cm³ changes by under 0.1% without the finest mesh of wavevectors, by relaxation times.", "The real material's atoms are disordered, which scatters phonons strongly. This ordered model conducts much better, so a defect lowers its conductivity by a larger share.", "The pure crystal's own force constants and scattering rates were calculated once beforehand, in 1,491 core-hours, which the runs below leave out.", "VASP prints its BRMIX warning once in a charged cell's first, rough run, since that starts from neutral atoms' density. That one is harmless."]}, "run_times": ["r²SCAN relaxation in VASP (63 atoms): 1,223 s on 16 vCPUs (AMD EPYC).", "r²SCAN force constants in VASP, 2 runs (63 atoms): 2,391 to 2,697 s each on 16 vCPUs (AMD EPYC).", "the change in the force constants, and the supercell's stability, 4 runs: 2 to 3 s each on 4 vCPUs (AMD EPYC, Intel Xeon).", "r²SCAN relaxation in VASP, 2 runs (175 atoms): 1,228 to 1,861 s each on 32 vCPUs (AMD EPYC).", "r²SCAN force constants in VASP, 5 runs (175 atoms): 2,236 to 4,404 s each on 32 vCPUs (AMD EPYC, Intel Xeon).", "the T-matrix, and the Boltzmann equation in phono3py, 3 runs: 186 to 249 s each on 16 vCPUs (AMD EPYC, Intel Xeon).", "the scattering's phase shifts, for any resonances, 3 runs: 78 to 98 s each on 16 vCPUs (AMD EPYC).", "HSE06 relaxation in VASP (63 atoms): 965 s on 16 vCPUs (AMD EPYC).", "HSE06 force constants in VASP, 5 runs (63 atoms): 1,962 to 2,199 s each on 16 vCPUs (AMD EPYC, Intel Xeon).", "PBEsol relaxation in VASP (63 atoms): 404 s on 16 vCPUs (Intel Xeon).", "PBEsol force constants in VASP (63 atoms): 1,461 s on 16 vCPUs (Intel Xeon)."]}